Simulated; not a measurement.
{"formula": "C", "space_group": "Fd-3m", "property": "the elastic constants, and the bulk, shear and Young's moduli", "method": {"name": "small strains, starting from the crystal as relaxed in vdW-DF3-opt2", "program": "VASP 6.6.1", "run_in": "vdW-DF3-opt2", "as_run": ["VASP strained the relaxed crystal, in vdW-DF3-opt2."], "in_general": "The cell is strained slightly along each independent direction, its atoms are relaxed, and the elastic constants are read from the stresses, in the ground state's own method and magnetic order. The moduli are Hill's means for a dense polycrystal at 0 K. They say how a perfect crystal gives at first, and nothing of when it yields or breaks. Our DFT code, VASP or ABINIT gives the forces and stresses, and our own scripts fit the constants to them. Outside our DFT code they also relax the atoms, and they correct VASP's stress for its cutoff."}, "notes": ["VASP strained the relaxed crystal, in vdW-DF3-opt2."], "values": {"bulk_modulus_in_GPa": 441, "shear_modulus_in_GPa": 522, "Young's_modulus_in_GPa": 1123}, "structure": {"origin_choice": 2, "cell": {"a": 3.563}, "sites": [["C", "8a", 0.125, 0.125, 0.125]], "relaxed_in": "vdW-DF3-opt2", "starting_structure": "a measured one from the Crystallography Open Database"}, "notes_on_the_results": {"notes": ["Elastic constants in GPa (atoms relaxed under strains of about 1%): C₁₁ = 1059, C₁₂ = 132, C₄₄ = 565.", "A polycrystal, by Hill's mean: bulk modulus 441 GPa, shear modulus 522 GPa, Young's modulus 1123 GPa, Poisson's ratio 0.08."]}, "run_times": {"this_calculation": ["The learned potential PET-OMat, finite-difference Hessian to precondition DFT's relaxation, 2 runs (2 atoms): 10 s each on 4 vCPUs (AMD EPYC).", "VASP, vdW-DF3-opt2 relaxation in a fixed cell for the elastic constants, 2 runs (2 atoms, 12×12×12 k-mesh): 12 s (2 steps) and 18 s (3 steps) on 16 vCPUs (AMD EPYC).", "Together these used 9.3 vCPU-minutes."]}}